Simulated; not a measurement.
{"formula": "RbTlF2", "space_group": "Pmc2_1", "property": "relaxed structure and formation energy", "method": {"name": "r²SCAN", "program": "our DFT code", "known_error": "On oxides and halides in our tests, it missed measured formation enthalpies by 0.07 eV per atom and volumes by 1% on average. Its competing phases and elements may have used any of our builds. Put on one zero, their energies agreed within 0.13 meV per atom in nine of ten, but about one magnetic run in fifty ended in another state."}, "notes": ["A learned potential took the relaxation's first steps, and DFT finished it. No distortion of lower symmetry was looked for, except any that an order of spins or orbitals brings, so the crystal may be unstable against one.", "The values with spin–orbit coupling rest on a further run, with no atom moved. All the others leave it out. In our tests on six compounds, our DFT code and VASP differed by 0.01 eV per atom on average in the coupling's effect on the formation energy.", "The hull is built from a list of measured and predicted phases of these elements, in the same method. Most of those were relaxed by a learned potential and then loosely by DFT, which in a few left the potential's cell as it was.", "Without spin–orbit coupling, which lowers free atoms of Tl, Pb, Bi and Po, the cohesive energy is too high.", "A label such as F1 counts that element's sites, in the structure's order.", "The formation energy is relative to bcc Rb, hcp Tl and F₂ molecules.", "Our list of phases has no other structure of this formula, so none was compared.", "Without spin–orbit coupling, the gap in r²SCAN of a halide of Tl or Pb is typically about 10% too narrow.", "With spin–orbit coupling a gap in r²SCAN is usually too narrow, so it needn't be nearer the real one than the gap without."], "values": {"formation_energy_eV_per_atom": -2.359, "energy_above_hull_meV_per_atom": 17, "cohesive_energy_eV_per_atom": 3.51, "band_gap_eV": 3.33, "gap_is_direct": true, "least_direct_gap_eV": 3.33, "density_g_per_cm3": 6.16, "volume_Å3_per_atom": 22.08, "magnetic_order": "none", "formation_energy_with_spin_orbit_eV_per_atom": -2.317, "band_gap_with_spin_orbit_eV": 3.15, "least_direct_gap_with_spin_orbit_eV": 3.15, "dimensions_of_bonding": 3, "is_polar": true, "nearest_neighbours_Å": {"Tl–F": 2.42, "Rb–F": 2.79}, "neighbours": {"Rb": "6 F at 2.79 to 2.97 Å [RbF₆ octahedron, angles 78 to 102°]", "Tl": "5 F (1 at 2.42, 2 at 2.70 and 2 at 2.84 Å) [1 more F at 3.34 Å]", "F1": "4 Tl (2 at 2.70 and 2 at 2.84 Å) and 2 Rb at 2.79 and 2.97 Å", "F2": "1 Tl at 2.42 Å and 4 Rb (2 at 2.81 and 2 at 2.82 Å)"}, "shortest_distances_of_other_pairs_Å": {"Rb–Rb": 3.91, "Tl–Tl": 3.91, "Rb–Tl": 3.95}, "lowest_mixture_of_other_formulas": [{"formula": "RbF", "space_group": "Fm-3m", "share_of_atoms": 0.5, "formation_energy_eV_per_atom": -2.87, "structure_is_from": "the Materials Project"}, {"formula": "TlF", "space_group": "Pbcm", "share_of_atoms": 0.5, "formation_energy_eV_per_atom": -1.882, "structure_is_from": "the Materials Project"}], "energy_above_that_mixture_meV_per_atom": 17}, "structure": {"cell": {"a": 3.913, "b": 3.917, "c": 11.524}, "sites": [["Rb", "2a", 0, 0.0027, 0], ["Tl", "2b", 0.5, 0.4978, 0.2458], ["F", "2a", 0, 0.0274, 0.7578], ["F", "2b", 0.5, 0.4971, 0.4557]], "relaxed_in": "r²SCAN", "before_relaxation": {"source": "a calculated one from the Alexandria database", "space_group": "Pmc2_1", "cell": {"a": 4.019, "b": 4.018, "c": 11.626}, "sites": [["Rb", "2a", 0, 0.0024, 0], ["Tl", "2b", 0.5, 0.4991, 0.2521], ["F", "2a", 0, 0.0107, 0.7527], ["F", "2b", 0.5, 0.4975, 0.4695]]}}, "notes_on_the_results": {"notes": ["Through its 5 F, Tl shares edges with 4 Tl, and corners with 4 Tl (Tl–F–Tl 174°). That count leaves out Rb.", "The relaxed crystal is itself among the listed phases, one from Alexandria.", "No moments survive from a start with parallel spins.", "The band gap is direct, at the zone-boundary point k = (0, 0.5, 0). The valence bands are as high at the zone-boundary point k = (0.5, 0, 0), to within 0.01 eV. Here k is in the reciprocal axes of the conventional cell."]}, "run_times": {"relaxation_and_ground_state": ["The learned potential PET-MAD, first guess at the structure, which DFT may not use (8 atoms): 11 s on 4 vCPUs (Intel Xeon).", "Our DFT code, r²SCAN single point, 2 runs (8 atoms): 9 s (32 k-points) and 16 s (50 k-points, spin-polarised) on 4 vCPUs (Intel Xeon).", "Our DFT code, r²SCAN relaxation (8 atoms, 50 k-points, 9 steps): 29 s on 4 vCPUs (Intel Xeon).", "Our DFT code, r²SCAN relaxation (8 atoms, 200 k-points, 2 steps): 7 s on 16 vCPUs (Intel Xeon).", "Our DFT code, r²SCAN single point with band energies, 3 runs (8 atoms, 50 k-points): from 14 s (bands at 17 k-points) to 32 s (bands at 102 k-points) on 4 vCPUs (Intel Xeon), summing to 62 s.", "Our DFT code, r²SCAN+SOC single point with band energies (8 atoms, 32 k-points, bands at 10 k-points): 23 s on 4 vCPUs (Intel Xeon).", "Our DFT code, r²SCAN+SOC single point with band energies (8 atoms, 32 k-points, with a search for the band edges over many further k-points): 7 s on 16 vCPUs (Intel Xeon).", "Together these used 14 vCPU-minutes."]}}